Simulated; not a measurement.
{"material": "amorphous SiO₂/largely crystalline HfO₂ with an oxide layer of 50% Nd and 50% Sc, at 3.6×10¹⁴ cations/cm²", "family": "thinner and thicker dipole layers between amorphous silica and largely crystalline hafnia", "design": {"dopant": "Sc", "codopant": "Nd", "share": 50, "cations": 4}, "added_cations_1e14_per_cm2": {"Nd": 1.81, "Sc": 1.81}, "method": "Learned potentials made this structure. NEP89 quenched the two films, and PET-MAD relaxed them, and then, with every mass set to 25 u, melted the middle of the stack at 5000 K, held it at 3200 K for 4.5 ps, cooled it to 1400 K in 9 ps and then to 100 K, and relaxed it. r²SCAN in our DFT code at 500 eV (PAW, Γ point, dipole correction) then relaxed it for up to 12 steps, towards 0.12 eV/Å. Atoms tagged 0 stayed where the potentials put them, and those tagged 2 moved as one body. The undoped stacks' and crystalline oxides' values were calculated beforehand in our DFT code, with the same PAW files. A threshold shift is the vacuum step of a blank, which is the same stack with a layer of HfO₂, less this stack's. The learned potential is poor for open 4f shells, so it melted La in place of Nd, and only the DFT relaxation tells the two apart. There Nd is trivalent, with its 4f electrons held in the core, so their levels are left out of the gap. The blank's layer has as many cations as this one. What HSE06 adds to the blank is taken from a blank with eight. No cell was tested for whether bonds still join the silica to the hafnia.", "check_against_measurements": "At this dose the method failed its check. With La, Al and Y, mean shifts from the blank were 0.165 V off, where predicting no shift gives 0.166, though the three came out in the measured order. From the stack with no layer, which wasn't the check's zero, they were 0.05 V off. The measured values were interpolated or scaled from other doses, and the other elements and quantities are unchecked at this one. No measured shift was compared for Nd. Measured with Sc alone, in other stacks: −0.05 V for a whole film of its oxide, with fixed charge taken out (Adachi et al., ECS Transactions 11(4), 157, 2007).", "limits": "There is no silicon channel, gate metal or fixed charge, and the layer was put at the interface by hand. The potentials have no explicit long-range electrostatics. PET-MAD's energies favour large dipoles more than r²SCAN's do, so it probably exaggerates differences between layers. The slab's free faces can set its gap. The melt's height is fixed by an assumed volume for each oxide, which the added thickness mostly repeats.", "note": "This is one small glass. Its step scatters from glass to glass by 0.6 to 1.2 V, depending on the layer, so only the mean of many is a prediction. A state's shares are as our DFT code divides it among the atoms, and another division would give other shares.", "caution": "Some of these results are doubtful; see the notes after them.", "zero_of_the_shifts": "The blank only adds HfO₂ to HfO₂, which should shift nothing, yet its vacuum step lies 0.21 ± 0.05 V from that of the stack with no layer, for an unknown cause. So the zero of these shifts is unsure by about that much, and those from the blank were mostly more negative than the measured ones.", "threshold_shift_of_all_cells_V": {"mean": -0.239, "standard_error": 0.07, "cells": 127, "mean_from_the_stack_with_no_layer": -0.028}, "r2SCAN": {"vacuum_step_hafnia_less_silica_eV": -0.918, "slab_gap_eV": 4.231, "highest_filled_state_shares": {"Si": 0.0, "O": 0.94, "Hf": 0.06, "Nd": 0.0, "Sc": 0.0}, "lowest_empty_state_shares": {"Si": 0.0, "O": 0.45, "Hf": 0.31, "Nd": 0.24, "Sc": 0.0}, "threshold_shift_V": -1.041, "largest_force_left_eV_per_angstrom": 0.09, "dopants": {"Nd": {"effective_coordination_number": 4.17, "oxygen_bond_angstrom": 2.339, "share_of_its_oxygens_on_Si": 0.33, "share_of_its_oxygens_on_Hf": 0.78}, "Sc": {"effective_coordination_number": 4.82, "oxygen_bond_angstrom": 2.111, "share_of_its_oxygens_on_Si": 0.1, "share_of_its_oxygens_on_Hf": 0.9}}, "Si_O_Si_bridges": 43, "oxygens_on_one_Si": 10, "O_O_bonds": 0}, "structure_from_the_learned_potentials": {"cell_angstrom": [10.5, 10.5, 28.0], "elements": "Si Si Si O Si O Si O O O O Si Si Si Si O O Si O Si Si O O Si O Si O O Si O O Si O Si O Si Si O Si Si Si O O O O O O O O Si O O O O Si O O O O O O O O O O O O O O O O O O Hf Hf O O O O O O O O O Hf O O O O O O O O Hf O O O Hf O Hf O O Hf O Hf Hf Hf O O O Hf O O Hf Hf O O Hf O O Hf Hf O O O Hf Hf O O Hf Hf O Hf O O O O Hf Hf O O Hf O O O Nd O O O Nd Sc Sc O O", "tags": "1011110001110111010111011010011010000100011100000101010010010000010101112111121121112221222121112212112211222222221122221121211112112121121212211111111111", "positions_angstrom": [[3.259, 5.762, 11.428], [4.583, 10.281, 6.269], [4.915, 3.21, 14.9], [5.603, 2.304, 11.439], [8.17, 10.325, 13.478], [8.383, 3.907, 10.159], [7.96, 3.932, 8.655], [3.571, 0.845, 5.512], [2.392, 4.998, 7.774], [9.882, 4.651, 12.102], [6.069, 6.812, 9.873], [7.234, 6.87, 11.072], [2.43, 1.911, 6.028], [2.43, 0.905, 11.353], [4.398, 3.021, 10.649], [2.091, 8.583, 15.443], [4.439, 0.126, 7.872], [0.642, 4.945, 13.031], [9.932, 1.533, 7.528], [8.397, 4.28, 11.699], [6.644, 2.15, 12.643], [3.74, 6.817, 12.581], [4.771, 2.489, 9.05], [9.982, 10.331, 10.91], [4.341, 4.59, 10.998], [3.667, 1.329, 8.674], [3.048, 6.487, 9.964], [2.744, 3.464, 5.6], [8.448, 7.494, 6.826], [7.574, 9.27, 14.551], [9.057, 0.72, 9.883], [3.612, 7.319, 6.556], [1.91, 5.096, 12.046], [7.721, 10.218, 6.088], [0.664, 5.128, 5.908], [2.115, 6.365, 8.605], [6.062, 6.389, 8.295], [4.539, 8.81, 14.505], [2.249, 4.91, 6.149], [8.604, 1.15, 8.381], [9.87, 1.815, 5.924], [3.089, 0.414, 9.915], [10.48, 8.938, 10.216], [8.74, 6.948, 10.442], [9.361, 3.34, 5.586], [0.924, 1.578, 5.459], [7.606, 2.42, 8.196], [9.434, 7.773, 8.104], [8.337, 8.736, 5.786], [9.967, 7.533, 9.575], [4.711, 6.505, 7.435], [2.949, 2.474, 11.216], [7.852, 10.403, 7.7], [6.789, 0.551, 12.87], [9.651, 4.77, 6.33], [9.295, 4.494, 7.903], [0.658, 6.464, 9.326], [6.132, 10.405, 5.743], [3.072, 6.178, 5.5], [8.05, 2.87, 12.398], [4.128, 8.732, 5.97], [7.008, 7.414, 7.52], [8.808, 6.131, 5.996], [6.715, 4.896, 8.284], [2.352, 7.602, 7.566], [9.091, 9.902, 12.198], [8.712, 0.802, 5.344], [0.808, 0.713, 11.295], [2.51, 1.845, 7.656], [6.809, 8.114, 11.947], [6.136, 2.964, 13.931], [7.305, 5.46, 11.926], [8.613, 1.709, 22.582], [0.94, 8.771, 17.131], [8.754, 0.228, 18.313], [0.309, 6.23, 13.979], [5.022, 10.206, 16.523], [8.583, 3.46, 20.628], [2.108, 5.523, 16.016], [10.208, 10.438, 16.794], [0.929, 8.695, 22.656], [4.008, 1.905, 15.163], [10.137, 7.211, 16.739], [4.555, 5.221, 18.964], [4.738, 5.197, 21.112], [8.617, 8.702, 22.592], [8.58, 10.449, 20.636], [8.641, 1.943, 16.932], [5.858, 3.451, 20.816], [3.368, 1.702, 22.594], [8.586, 6.96, 20.626], [1.97, 7.603, 18.308], [0.613, 6.954, 20.826], [8.911, 3.483, 18.282], [6.475, 6.628, 14.916], [0.455, 3.372, 16.758], [3.369, 8.693, 22.582], [7.327, 6.951, 22.208], [10.041, 1.778, 19.049], [9.993, 5.206, 21.113], [1.643, 1.354, 15.4], [7.295, 9.531, 17.531], [7.322, 3.455, 22.208], [3.334, 6.931, 20.634], [5.148, 3.446, 18.304], [5.68, 10.452, 18.386], [9.993, 8.7, 21.125], [3.328, 10.454, 20.637], [3.329, 3.442, 20.628], [3.367, 5.188, 22.588], [9.994, 1.703, 21.12], [0.927, 1.704, 22.65], [0.924, 5.203, 22.646], [7.325, 10.453, 22.216], [3.792, 7.064, 18.446], [7.083, 1.33, 18.79], [0.606, 3.453, 20.83], [2.078, 10.449, 22.225], [6.178, 8.698, 22.64], [0.607, 10.45, 20.842], [2.319, 3.357, 15.639], [10.137, 1.622, 15.659], [6.172, 5.202, 22.637], [7.05, 4.223, 18.256], [8.614, 5.21, 22.579], [6.286, 8.431, 15.821], [3.26, 10.362, 15.486], [8.771, 4.696, 16.273], [7.205, 6.999, 17.415], [2.077, 6.945, 22.219], [6.947, 5.383, 16.328], [3.224, 3.215, 17.462], [4.737, 1.702, 21.118], [4.487, 7.126, 16.577], [6.175, 1.708, 22.641], [2.455, 10.299, 17.384], [4.809, 8.697, 19.017], [4.745, 8.697, 21.115], [0.127, 5.504, 15.828], [5.853, 10.452, 20.831], [9.834, 8.859, 18.892], [2.077, 3.449, 22.217], [5.859, 6.947, 20.817], [9.76, 5.229, 18.91], [0.784, 3.787, 14.202], [2.051, 1.642, 18.686], [9.054, 0.964, 14.201], [3.826, 4.345, 14.534], [5.621, 3.735, 16.298], [4.776, 8.945, 12.219], [3.363, 6.893, 14.913], [8.922, 7.053, 18.468], [3.096, 0.119, 12.589], [4.533, 1.615, 18.988]]}, "structure_after_r2SCAN": {"cell_angstrom": [10.5, 10.5, 28.0], "elements": "Si Si Si O Si O Si O O O O Si Si Si Si O O Si O Si Si O O Si O Si O O Si O O Si O Si O Si Si O Si Si Si O O O O O O O O Si O O O O Si O O O O O O O O O O O O O O O O O O Hf Hf O O O O O O O O O Hf O O O O O O O O Hf O O O Hf O Hf O O Hf O Hf Hf Hf O O O Hf O O Hf Hf O O Hf O O Hf Hf O O O Hf Hf O O Hf Hf O Hf O O O O Hf Hf O O Hf O O O Nd O O O Nd Sc Sc O O", "tags": "1011110001110111010111011010011010000100011100000101010010010000010101112111121121112221222121112212112211222222221122221121211112112121121212211111111111", "positions_angstrom": [[3.374, 5.818, 11.336], [4.583, 10.281, 6.269], [5.065, 3.411, 14.669], [5.821, 2.447, 11.343], [8.364, 10.405, 13.34], [8.367, 3.946, 10.151], [7.96, 3.932, 8.655], [3.571, 0.845, 5.512], [2.392, 4.998, 7.774], [10.003, 4.884, 11.895], [6.106, 6.848, 9.866], [7.281, 6.982, 11.058], [2.43, 1.911, 6.028], [2.518, 0.989, 11.406], [4.519, 3.069, 10.628], [2.234, 8.822, 15.138], [4.439, 0.126, 7.872], [0.731, 5.108, 12.884], [9.932, 1.533, 7.528], [8.506, 4.432, 11.65], [6.875, 2.262, 12.543], [3.844, 6.947, 12.413], [4.771, 2.489, 9.05], [10.108, 10.371, 10.834], [4.449, 4.65, 10.91], [3.667, 1.329, 8.674], [3.12, 6.535, 9.886], [2.744, 3.464, 5.6], [8.448, 7.494, 6.826], [7.809, 9.378, 14.432], [9.112, 0.753, 9.871], [3.612, 7.319, 6.556], [2.037, 5.151, 11.942], [7.721, 10.218, 6.088], [0.664, 5.128, 5.908], [2.115, 6.365, 8.605], [6.062, 6.389, 8.295], [4.692, 8.992, 14.185], [2.249, 4.91, 6.149], [8.604, 1.15, 8.381], [9.87, 1.815, 5.924], [3.186, 0.434, 9.983], [10.627, 9.014, 10.086], [8.791, 7.095, 10.459], [9.361, 3.34, 5.586], [0.924, 1.578, 5.459], [7.606, 2.42, 8.196], [9.434, 7.773, 8.104], [8.337, 8.736, 5.786], [10.023, 7.596, 9.559], [4.711, 6.505, 7.435], [3.105, 2.521, 11.277], [7.852, 10.403, 7.7], [7.016, 0.663, 12.711], [9.651, 4.77, 6.33], [9.295, 4.494, 7.903], [0.677, 6.48, 9.346], [6.132, 10.405, 5.743], [3.072, 6.178, 5.5], [8.28, 3.025, 12.397], [4.128, 8.732, 5.97], [7.008, 7.414, 7.52], [8.808, 6.131, 5.996], [6.715, 4.896, 8.284], [2.352, 7.602, 7.566], [9.261, 9.854, 12.102], [8.712, 0.802, 5.344], [0.908, 0.783, 11.26], [2.51, 1.845, 7.656], [6.833, 8.261, 11.867], [6.345, 3.062, 13.825], [7.388, 5.577, 11.912], [8.746, 2.028, 22.269], [1.095, 9.094, 16.813], [8.888, 0.53, 17.994], [0.47, 6.424, 13.791], [5.189, 10.395, 16.183], [8.715, 3.779, 20.315], [2.317, 5.746, 15.741], [10.386, 10.778, 16.529], [1.061, 9.014, 22.342], [4.179, 2.11, 14.972], [10.3, 7.506, 16.464], [4.703, 5.524, 18.66], [4.87, 5.516, 20.799], [8.749, 9.021, 22.278], [8.713, 10.768, 20.323], [8.795, 2.25, 16.615], [5.99, 3.77, 20.502], [3.5, 2.021, 22.281], [8.718, 7.278, 20.313], [2.089, 7.902, 17.998], [0.745, 7.273, 20.513], [9.083, 3.766, 17.985], [6.499, 6.802, 14.647], [0.655, 3.64, 16.587], [3.501, 9.012, 22.269], [7.459, 7.27, 21.895], [10.192, 2.071, 18.75], [10.125, 5.525, 20.8], [1.793, 1.619, 15.082], [7.432, 9.755, 17.343], [7.454, 3.774, 21.895], [3.466, 7.25, 20.321], [5.302, 3.736, 18.051], [5.797, 10.734, 18.051], [10.126, 9.02, 20.812], [3.46, 10.773, 20.324], [3.461, 3.761, 20.315], [3.499, 5.508, 22.275], [10.126, 2.022, 20.807], [1.059, 2.022, 22.337], [1.056, 5.522, 22.333], [7.457, 10.772, 21.903], [3.9, 7.36, 18.172], [7.201, 1.638, 18.427], [0.738, 3.772, 20.516], [2.21, 10.768, 21.912], [6.31, 9.018, 22.327], [0.739, 10.769, 20.529], [2.489, 3.582, 15.401], [10.304, 1.954, 15.345], [6.304, 5.521, 22.324], [7.212, 4.506, 17.943], [8.746, 5.529, 22.266], [6.405, 8.606, 15.602], [3.419, 10.593, 15.093], [8.952, 4.93, 15.928], [7.364, 7.241, 17.065], [2.209, 7.264, 21.906], [7.12, 5.59, 16.022], [3.371, 3.463, 17.205], [4.869, 2.022, 20.805], [4.611, 7.431, 16.324], [6.307, 2.027, 22.328], [2.615, 10.591, 17.051], [4.921, 8.999, 18.713], [4.877, 9.016, 20.802], [0.318, 5.759, 15.672], [5.985, 10.771, 20.518], [9.99, 9.179, 18.597], [2.21, 3.768, 21.904], [5.991, 7.266, 20.504], [9.897, 5.548, 18.579], [0.796, 3.943, 14.047], [2.209, 1.872, 18.375], [9.281, 1.062, 13.97], [3.967, 4.49, 14.193], [5.711, 4.029, 16.048], [4.786, 9.019, 11.956], [3.512, 7.14, 14.672], [9.059, 7.391, 18.16], [3.167, 0.232, 12.679], [4.662, 1.892, 18.69]]}, "notes_on_the_results": {"known_limit": "Where our DFT code holds a lanthanide's 4f shell in the core, it uses pslibrary's PAW files with an added f projector. That projector was set by agreement with VASP, so a repeat in VASP isn't wholly independent. "}, "run_times": ["melt and quench of 2 cells with the learned potential PET-MAD, 64 runs (154 atoms): 2,997 to 4,966 s each on 4 vCPUs (AMD EPYC, Intel Xeon).", "r²SCAN relaxation in our DFT code, 128 runs (154 atoms): 98 to 805 s each on 16 vCPUs (AMD EPYC, Intel Xeon).", "HSE06 single point in our DFT code, 4 runs (154 atoms): 372 to 585 s each on 16 vCPUs (AMD EPYC)."]}